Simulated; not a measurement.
{"formula": "IrAsS4", "space_group": "C2/m", "property": "lattice thermal conductivity", "of": {"temperature_K": 300}, "method": {"name": "the phonons' Boltzmann equation with three-phonon, four-phonon and isotope scattering, and wave-like tunnelling between branches, on forces from r²SCAN+rVV10", "program": "The DFT code, phono3py 4.13 and FourPhonon 1.3, with our own scripts for the force constants", "known_error": "In our test of r²SCAN+rVV10 near 300 K on 14 crystals of layers or chains, and none of molecules, it was typically a factor of 1.4 from the measured value, and mostly too high."}, "notes": ["The conductivity is a mean over directions, for the perfect lattice as it is at 0 K, whether or not that survives to this temperature.", "The force constants were fitted to the forces in 244 randomly displaced supercells, with Born charges found by perturbation theory with r²SCAN.", "Across weak bonds the value is the least sure: in three layered crystals, other random supercells moved it by 11 to 24%, and the ratio of the best direction to the worst by up to 37%.", "The strongest bonds set the cubic forces' share, which says little of a loosely held atom.", "The carriers' medians are weighted by the heat that each mode carries, and that of the free path needn't be the product of the other two. These medians follow whichever modes still carry the heat, so more scattering can raise them.", "The carriers' speed along a direction is only its part that way, and the figures that name no direction are of the mean.", "Branches are counted from the lowest at each wavevector.", "The phonons' mesh has 2,090 wavevectors, and a listed mode's share of the heat is that of all its equivalent wavevectors together. The modes nearest Γ also stand for the longer waves that the mesh misses, so their shares, and those of the lowest frequencies, depend on the mesh.", "The grains' walls are taken to scatter every phonon. The values by axis within one grain include tunnelling.", "The crystal is taken as perfectly ordered, and any mixing of its elements on one kind of site, as in a solid solution, would usually lower the conductivity, and greatly if their masses differ widely.", "An element's sites are numbered in the order in which the structure lists them.", "Wavevectors q are in the reciprocal axes of the conventional cell.", "The values leave out spin–orbit coupling."], "caution": "The crystal's structure or ground state is in some doubt; see the notes after the results.", "values": {"conductivity_W_per_m_K": 24, "conductivity_by_axis_W_per_m_K": {"a": 8.6, "b": 38, "c": 33}, "principal_conductivities_W_per_m_K": [1.8, 33, 38], "isotopically_pure_conductivity_W_per_m_K": 24, "conductivity_in_100_nm_grains_W_per_m_K": 13, "conductivity_by_axis_within_one_100_nm_grain_W_per_m_K": {"a": 4.1, "b": 21, "c": 16}, "frequency_below_which_heat_is_carried_in_100_nm_grains_cm-1": {"50%": 92, "90%": 199}, "percent_of_heat_by_the_lowest_three_branches_in_100_nm_grains": 71, "lattice_thermal_diffusivity_mm2_per_s": 13, "isochoric_heat_capacity_MJ_per_m3_K": 1.89, "heat_carriers": {"median_free_path_nm": 77, "median_speed_km_per_s": 3.3, "median_lifetime_ps": 21, "percent_of_heat_capacity_that_carries_half_the_heat": 3.3}, "heat_carriers_along_the_best_direction": {"median_speed_km_per_s": 2.8, "median_lifetime_ps": 17, "percent_of_heat_capacity_that_carries_half_the_heat": 2.6}, "heat_carriers_along_the_worst_direction": {"median_speed_km_per_s": 1.1, "median_lifetime_ps": 84, "percent_of_heat_capacity_that_carries_half_the_heat": 0.15}, "frequency_below_which_heat_is_carried_cm-1": {"50%": 69, "90%": 156}, "percent_of_heat_by_frequency_cm-1": {"0 to 25": 7, "25 to 50": 28, "50 to 75": 20, "75 to 100": 16, "100 to 125": 11, "125 to 150": 7, "150 to 175": 4, "175 to 200": 2, "200 to 225": 2, "over 225": 4}, "percent_of_heat_by_branch": {"1": 21, "2": 24, "3": 36, "4": 8, "5": 5, "6": 2, "7 to 18": 4}, "modes_that_carry_the_most_heat": [{"branch": 3, "at": "q = (0, 0, 1/11)", "equivalent_wavevectors": 2, "frequency_cm-1": 32, "speed_km_per_s": 6.2, "lifetime_ps": 170, "percent_of_heat": 1.9}, {"branch": 3, "at": "q = (1/5, 1/19, 0)", "equivalent_wavevectors": 4, "frequency_cm-1": 32, "speed_km_per_s": 5.3, "lifetime_ps": 100, "percent_of_heat": 1.5}, {"branch": 3, "at": "q = (0, 1/19, 0)", "equivalent_wavevectors": 2, "frequency_cm-1": 29, "speed_km_per_s": 5.8, "lifetime_ps": 160, "percent_of_heat": 1.4}, {"branch": 3, "at": "q = (1/5, 0, −1/11)", "equivalent_wavevectors": 2, "frequency_cm-1": 33, "speed_km_per_s": 6.1, "lifetime_ps": 120, "percent_of_heat": 1.3}, {"branch": 3, "at": "q = (1/5, 1/19, −1/11)", "equivalent_wavevectors": 4, "frequency_cm-1": 43, "speed_km_per_s": 6.0, "lifetime_ps": 68, "percent_of_heat": 1.2}, {"branch": 2, "at": "q = (1/5, 1/19, 0)", "equivalent_wavevectors": 4, "frequency_cm-1": 22, "speed_km_per_s": 3.8, "lifetime_ps": 160, "percent_of_heat": 1.1}, {"branch": 3, "at": "q = (0, 1/19, 1/11)", "equivalent_wavevectors": 4, "frequency_cm-1": 44, "speed_km_per_s": 6.0, "lifetime_ps": 55, "percent_of_heat": 1.0}, {"branch": 3, "at": "q = (1/5, 0, 1/11)", "equivalent_wavevectors": 2, "frequency_cm-1": 34, "speed_km_per_s": 5.5, "lifetime_ps": 130, "percent_of_heat": 0.9}], "heat_capacity_weighted_anharmonic_linewidth_percent_of_frequency": 0.64, "cubic_forces_at_classical_thermal_displacements_percent_of_harmonic": 13, "four_phonon_percent_of_heat_carrying_phonons_scattering": 4, "tunnelling_percent_of_conductivity": 0}, "structure": {"cell": {"a": 12.405, "b": 3.495, "c": 5.981, "beta": 117.17}, "sites": [["Ir", "2a", 0, 0, 0], ["As", "2d", 0, 0.5, 0.5], ["S", "4i", 0.1213, 0, 0.7916], ["S", "4i", 0.3877, 0, 0.7281]], "relaxed_in": "r²SCAN+rVV10", "starting_structure": "a calculated one from the Alexandria database"}, "ground_state": {"method": "r²SCAN+rVV10", "program": "dft", "energy_above_hull_meV_per_atom": 9, "magnetic_order": "none"}, "notes_on_the_results": {"notes": ["The direction of the lowest principal value lies along the normal to b and c.", "The conductivity would be 5% higher without four-phonon scattering, and 11% lower in the relaxation-time approximation.", "Our own correction for the longest sound waves, which phono3py's mesh samples poorly, gives 7% of the conductivity.", "By the fitted force constants, the lowest optical mode at Γ is 126 cm⁻¹, moving the atoms mostly along b, with 77% of its kinetic energy on As and 18% on Ir; and the lowest mode of the waves that double the cell, at the zone-boundary point q = (1, 0, 0), is 29 cm⁻¹, moving the atoms mostly along b, with 48% of its kinetic energy on Ir, 28% on S (14% on S2 and 14% on S1) and 24% on As. Under 40 cm⁻¹ the fit can be off by tens of cm⁻¹, and can hide a weak instability. A mode can be low because its atoms are heavy, so these shares needn't show which atom is held most loosely.", "A separate calculation of its harmonic spectrum, by frozen waves, found no imaginary mode at its own wavevectors.", "The remaining notes are on the crystal's structure and ground state.", "In r²SCAN+rVV10, a gap as narrow as this crystal's is often half the real one, or less."]}, "run_times": {"this_property": ["Drawing of randomly displaced supercells: 1 s on 4 vCPUs (Intel Xeon).", "r²SCAN+rVV10 single point, 248 runs: from 6 s (18 atoms, 48 k-points) to 23 s (30 atoms, 72 k-points) on 16 vCPUs, summing to 52 min.", "r²SCAN DFPT permittivity and Born charges with their ground state (6 atoms, 192 k-points, 972-point k-mesh for the density and further k-points of its own for the field's response): 42 s on 16 vCPUs (AMD EPYC).", "phono3py and FourPhonon, phonon Boltzmann transport with three-phonon scattering and randomly sampled four-phonon processes, after a fit of force constants to given forces (6 atoms, 2,090 three-phonon q-points): 6.5 min on 16 vCPUs (AMD EPYC).", "Together these used 16 vCPU-hours."]}}